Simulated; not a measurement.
{"step": "CH3OH* → CH2OH* + H*", "covered_by": "PhEt*, 3 in the cell, or 1.8 a nm²", "abbreviations": {"PhEt": "ethylbenzene, C8H10"}, "face": "Ru(10-15)", "about": "Part of a network of reactions for the thermal atomic layer deposition of Ru on itself. The slab was cut from the crystal at rev-vdW-DF2's lattice (a = 2.711, c = 4.276 Å), and is 7.2 Å thick, with its lowest 50% of atoms held. It has narrow (0001) terraces, between steps of both close-packed sorts. In rev-vdW-DF2's tests of this slab with Cl, CO and an adatom, a finer k-mesh than the energies' moved an energy of adsorption by up to 0.01 eV (0.6%), a wider cell (where the site was the same) by 0.01 eV (0.6%), and more held layers by 0.13 eV (7.0%), where the percentages are of those energies' mean size.", "method": "Plane-wave PAW DFT in our DFT code. rev-vdW-DF2 made the structures and vibrations, from starts that learned potentials proposed, and r²SCAN+rVV10, optB88-vdW and RPBE are single points on those structures. optB88-vdW is close kin to rev-vdW-DF2, so their agreement shows little. RPBE has no dispersion, so it binds large fragments too weakly, to the slab and to each other. A star marks what is adsorbed. Energies are electronic, with no zero-point energy unless they say so. PET-MAD ran with D3 dispersion. The slab is Ru100, with its lowest 50 atoms held, in a cell of 1.69 nm² by 25 Å, with a dipole correction. Its k-mesh is 2×2 shifted for structures and 2×2 shifted for energies, which are extrapolated from a Gaussian smearing of 0.2 eV. Each energy had a search for lower electronic states. rev-vdW-DF2's also tested for a magnet, and the other methods have spin only where it found one. In a bond or a structure the slab's atoms are marked (s) and the layer's (l), and z is from the slab's highest atom under the layer alone. Atoms count as bonded within 1.22 times the sum of their covalent radii plus 0.1 Å, and hollows of different stacking aren't told apart. Wavenumbers are with the slab held still, so by the reduced mass the stretch of a bond to one of its atoms is too low, by up to about half where that atom is much the lighter. The layer is held still too, so the stretch of a heavy atom's bond to one of its light atoms can be several times too low. The layer's copies are spectators, and whatever the equation names is added to them. Every structure has that same count, which stay whole on the slab but are arranged anew, and its energy is taken against the layer alone, as its own search arranged it, which needn't be the lowest way. What is added can squeeze the spectators into the rest of a small cell, which can cost more than on a wide face at this coverage. Only a metal atom that is added, bare or in a complex, may bond to spectators, and not if one of its ligands is their like. Any other bond to one counts as another species, and so as another step. Whether such a layer would form, or last at a process's temperature, isn't tested here. Each reactant and product is at its lowest found, in a cell of its own with the whole layer.", "the_layer_alone_in_rev-vdW-DF2": {"copies_by_their_bonds": {"C to 1 Ru (×6)": 2, "C to 1 Ru (×5)": 1}}, "search": "The learned potential PET-MAD began 18 scans and 40 guesses with the bonds half made, tried tops in 112 further arrangements of the spectators, and refined the lowest. DFT tried 3 of its lowest paths, and a lower one may exist. Moves between sites, of the spectators too, are taken to be faster than the step.", "known_errors": ["Against 15 barriers of small molecules on Ru, Rh, Ir and NiAl, derived from measurements (three are those of functionals that match molecular beams, one of them RPBE), the mean absolute error was 0.41 eV (46% of the mean size) in rev-vdW-DF2, 0.50 (55%) in r²SCAN+rVV10, 0.35 (39%) in optB88-vdW and 0.16 (18%) in RPBE. On average rev-vdW-DF2 put the 7 from the gas 0.56 eV (77%) too low, the 5 splittings on the surface 0.29 eV (31%) too low and the 3 recombinations 0.28 eV (22%) too high. In rev-vdW-DF2, 29 differences between them of over 0.2 eV (0.87 on average) were 58% off, and 86% had the right sign. So rev-vdW-DF2 missed our pass mark (0.2 eV and 25%, with differences under 50% off and 85% right in sign). RPBE met it. Trends between faces are barely tested. No measured case had a halogen, a precursor or a large ligand, or was on Mo or a silicide.", "That check is of clean faces. Among spectators only two values were checked, water's binding among O on Ru and CO's barrier to burning among O on Rh (with 0.44 of a layer, against the measured 0.5), and the mean absolute error was 0.18 eV (20% of the mean size) in rev-vdW-DF2, 0.33 (37%) in r²SCAN+rVV10, 0.18 (21%) in optB88-vdW and 0.27 (30%) in RPBE. These are too few for a pass.", "A lower arrangement may exist. A fragment that is no step's reactant has seldom had such a start.", "Of 161 random states and tops on covered faces, a search twice as long from another seed found one lower by over 0.1 eV for 29 (18%), by 1.12 eV at most, and only a higher one for 25. It found one for 1 of the 2 that had none.", "In 14 random cases with no spin in the narrower cells, VASP's r²SCAN+rVV10 gave the saddles' heights over their two ends within 0.008 eV of this program's on average (1.0% of their mean size), and 0.04 eV at worst."], "outcome": "The top is a saddle that was converged on DFT's forces, with a negative curvature along its mode. DFT relaxations from its two sides gave the structures before and after it. Those could stop at 0.05 eV/Å, so either may be a shelf and no true minimum.", "top_above_the_reactants_eV": {"covered": {"rev-vdW-DF2": 0.49, "r²SCAN+rVV10": 0.47, "optB88-vdW": 0.6, "RPBE": 0.71, "range": "0.24 eV, 42% of their mean size (0.13 eV without RPBE)"}, "clean": {"rev-vdW-DF2": 0.41, "r²SCAN+rVV10": 0.39, "optB88-vdW": 0.52, "RPBE": 0.63}}, "top_above_the_free_molecule_eV": {"covered": {"rev-vdW-DF2": -0.16, "r²SCAN+rVV10": -0.31, "optB88-vdW": -0.11, "RPBE": 0.83, "range": "1.14 eV, 323% of their mean size (0.20 eV without RPBE)", "signs": "differ, but only by RPBE's"}, "clean": {"rev-vdW-DF2": -0.61, "r²SCAN+rVV10": -0.81, "optB88-vdW": -0.52, "RPBE": 0.23}}, "top_above_the_products_eV": {"covered": {"rev-vdW-DF2": 0.82, "r²SCAN+rVV10": 0.85, "optB88-vdW": 0.85, "RPBE": 1.05, "range": "0.23 eV, 26% of their mean size (0.03 eV without RPBE)"}, "clean": {"rev-vdW-DF2": 0.85, "r²SCAN+rVV10": 0.91, "optB88-vdW": 0.9, "RPBE": 0.89}}, "reaction_energy_eV": {"covered": {"rev-vdW-DF2": -0.32, "r²SCAN+rVV10": -0.37, "optB88-vdW": -0.25, "RPBE": -0.34, "range": "0.12 eV, 38% of their mean size (0.12 eV without RPBE)", "signs": "agree"}, "clean": {"rev-vdW-DF2": -0.44, "r²SCAN+rVV10": -0.52, "optB88-vdW": -0.37, "RPBE": -0.26}}, "rise_of_the_top_from_the_clean_face_eV": {"rev-vdW-DF2": 0.45, "r²SCAN+rVV10": 0.5, "optB88-vdW": 0.41, "RPBE": 0.6, "range": "0.19 eV, 39% of their mean size (0.09 eV without RPBE)", "signs": "agree"}, "rates": {"about": "By transition-state theory, at kT/h over the highest in free energy of the top and the two sides, with no tunnelling, diffusion or count of equivalent paths. Where two fragments meet, a constant is per site, and is to be multiplied by both coverages. The adsorbate's atoms vibrate harmonically on a rigid slab, with imaginary modes and those under 50 cm⁻¹ raised to that, which understates the entropy of what is loosely bound. They leave out the layer's own vibrations and the entropy of its arrangements.", "°C": [200, 300, 400], "forward": {"rev-vdW-DF2_zero_point_change_to_the_top_eV": -0.17, "rev-vdW-DF2_prefactor_over_the_top_at_300_°C_per_s": "6.9e+11", "log10_rate_constant_per_s": {"rev-vdW-DF2": [8.3, 9.0, 9.4], "r²SCAN+rVV10": [8.5, 9.1, 9.6], "optB88-vdW": [7.1, 8.0, 8.6], "RPBE": [6.0, 7.0, 7.8], "range": [2.5, 2.1, 1.8], "range_without_RPBE": [1.4, 1.1, 1.0]}}, "backward": {"rev-vdW-DF2_zero_point_change_to_the_top_eV": 0.04, "rev-vdW-DF2_prefactor_over_the_top_at_300_°C_per_s": "4.4e+12", "log10_rate_constant_per_s": {"rev-vdW-DF2": [3.5, 5.1, 6.2], "r²SCAN+rVV10": [3.1, 4.8, 6.0], "optB88-vdW": [3.1, 4.8, 6.0], "RPBE": [1.0, 3.1, 4.5], "range": [2.5, 2.0, 1.7], "range_without_RPBE": [0.4, 0.3, 0.2]}}, "from_the_gas": {"about": "Of an ideal gas that is trapped at every collision, and then either leaves or takes this step, on 15 sites a nm². It assumes a free way to where the path begins, which may be a ready hole in the layer, so the real chance may be orders of magnitude lower.", "collisions_per_site_and_s_at_10_Pa": [14000.0, 13000.0, 12000.0], "log10_chance_per_collision_if_the_way_in_is_free": {"rev-vdW-DF2": [-1.3, -1.7, -1.9], "r²SCAN+rVV10": [-0.2, -0.5, -0.9], "optB88-vdW": [-1.8, -2.1, -2.3], "RPBE": [-11.8, -10.4, -9.3], "range": [11.6, 9.9, 8.4], "range_without_RPBE": [1.6, 1.6, 1.4]}}}, "in_rev-vdW-DF2": {"apart": {"CH3OH*": "O to 1 Ru", "CH2OH*": "C to 2 Ru; H to 1 Ru", "H*": "H to 2 Ru"}, "along_the_path": {"before": {"eV_against_the_top_on_the_structures_mesh": -0.49, "parting_C1–H4_Å": 1.1, "bonded": "O to 1 Ru"}, "top": {"eV_against_the_top_on_the_structures_mesh": 0.0, "parting_C1–H4_Å": 1.46, "bonded": "C to 1 Ru; H to 1 Ru; O to 1 Ru"}, "after": {"eV_against_the_top_on_the_structures_mesh": -0.75, "parting_C1–H4_Å": 2.62, "bonded": "C to 1 Ru; H to 3 Ru; O to 1 Ru"}}, "at_the_top": {"bonds_to_the_slab_Å": {"C1–Ru(s)": [2.25], "H4–Ru(s)": [1.7], "O5–Ru(s)": [2.34]}, "own_bonds_Å": {"C1–H2": 1.1, "C1–H3": 1.1, "C1–O5": 1.44, "O5–H6": 1.0}, "bader_charge_e": -0.19, "bader_charges_e": {"C1": 0.28, "H2": 0.03, "H3": 0.06, "H4": -0.02, "O5": -1.05, "H6": 0.52}, "work_function_eV": {"the_layer_alone": 3.6, "with_it": 3.5}, "wavenumbers_cm-1": "923i 93 151 158 248 387 491 559 756 907 1056 1169 1303 1389 1747 2925 2995 3192", "to_the_nearest_spectators_Å": ["O5–H(l) 2.32", "H3–H(l) 2.44", "O5–H(l) 3.49"], "structure_Å": "C1 0.00 0.00 2.06; H2 0.81 -0.11 2.80; H3 -0.84 -0.64 2.35; H4 0.99 -0.08 0.98; O5 -0.48 1.36 2.05; H6 0.26 1.93 1.70; Ru(s) -0.16 -0.81 -0.03; Ru(s) -1.44 1.54 -0.08; H(l) -1.43 3.45 2.35; H(l) -2.04 -2.74 2.00; H(l) -3.79 0.40 1.49"}}, "notes": ["Some of the clean face's values are from a cell of another width.", "In RPBE the reactant lies above the free molecule at this structure, so barriers and rates from that state mean little there."], "doubts": ["The barrier to getting through the layer from the gas has no estimate here, and may be what limits this step."], "run_times": ["a search for a fragment's layers with the learned potential PET-MAD (190 atoms): 4,506 s on 16 vCPUs (AMD EPYC).", "anneals by molecular dynamics, and relaxations with a learned potential, and not DFT (154 atoms): 36 s on one shared H100.", "relaxations with a learned potential, and not DFT (154 atoms): 2 s on one shared H100.", "rev-vdW-DF2 relaxation of a slab in our DFT code, 4 runs (154 atoms): 622 to 1,296 s each on 16 vCPUs (AMD EPYC).", "rev-vdW-DF2 single point on a slab in our DFT code, with a search for lower electronic states, 4 runs (154 to 160 atoms): 62 to 994 s each on 16 vCPUs (AMD EPYC).", "a search for a fragment's poses with the learned potential PET-MAD (106 atoms): 294 s on 16 vCPUs (Intel Xeon).", "a search for a step's saddles with the learned potential PET-MAD, 2 runs (106 to 160 atoms): 728 to 2,182 s each on 16 vCPUs (AMD EPYC).", "a search for a fragment's poses among spectators with the learned potential PET-MAD (160 atoms): 1,007 s on 16 vCPUs (AMD EPYC).", "rev-vdW-DF2 search for a saddle and its ends in our DFT code, with the learned potential PET-MAD choosing the steps (160 atoms): 2,707 s on 16 vCPUs (AMD EPYC).", "r²SCAN+rVV10 single point on a slab in our DFT code, with a search for lower electronic states, 2 runs (154 to 160 atoms): 461 to 873 s each on 16 vCPUs (AMD EPYC, Intel Xeon).", "optB88-vdW single point on a slab in our DFT code, with a search for lower electronic states, 2 runs (154 to 160 atoms): 114 to 121 s each on 16 vCPUs (AMD EPYC, Intel Xeon).", "RPBE single point on a slab in our DFT code, with a search for lower electronic states, 2 runs (154 to 160 atoms): 196 to 212 s each on 16 vCPUs (Intel Xeon).", "rev-vdW-DF2 force constants of an adsorbate by finite differences in our DFT code (160 atoms): 6,134 s on 16 vCPUs (Intel Xeon)."]}